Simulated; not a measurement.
{"material": "amorphous As₁₁Se₆₁Te₂₈", "nominal_atomic_percent": {"As": 11.0, "Se": 61.0, "Te": 28.0}, "how_its_cells_were_made": "A learned potential (a NEP) cooled 6 melts of about 100 atoms (starting temperature 1200 K) at 0.7 K/ps, under 0.3 GPa, and another, PET-MAD, annealed them. VASP, in r²SCAN+rVV10 without spin, then relaxed each glass's atoms and volume at 0 K. The melts were cooled under a load, which was chosen to bring six trial glasses near their measured densities. So fast a quench leaves more disorder than a real glass has, and the composition may really crystallise or unmix.", "cell": "Number 5 of 6. One cell's values scatter about the glass's.", "atoms_in_the_cell": {"As": 10, "Se": 60, "Te": 28}, "structure": {"method": "A learned potential's quench, last relaxed in r²SCAN+rVV10 by our DFT code.", "cubic_cell_side_angstrom": 14.591, "positions_angstrom": {"As": [[12.86, 5.92, 13.96], [2.7, 4.59, 12.14], [1.46, 7.49, 13.73], [11.26, 10.82, 12.63], [10.63, 3.0, 6.29], [14.43, 2.0, 12.69], [0.0, 14.52, 9.88], [14.34, 13.62, 0.08], [0.38, 10.58, 11.83], [9.88, 5.78, 12.4]], "Se": [[1.57, 7.89, 1.53], [10.07, 3.38, 1.29], [9.2, 0.36, 3.65], [1.0, 3.83, 13.7], [13.3, 9.61, 13.26], [4.88, 7.7, 10.57], [11.32, 10.2, 8.15], [10.83, 7.25, 14.06], [2.39, 4.08, 8.39], [9.08, 1.36, 9.01], [6.26, 14.41, 8.35], [10.78, 7.99, 3.81], [0.6, 2.24, 10.43], [14.26, 1.06, 1.39], [10.4, 6.66, 10.15], [13.19, 5.06, 8.38], [2.32, 9.58, 12.8], [9.42, 9.35, 7.03], [4.68, 11.38, 9.27], [12.36, 0.28, 2.53], [3.96, 9.14, 6.29], [5.46, 10.54, 3.3], [13.05, 5.23, 1.7], [3.33, 9.65, 8.51], [6.34, 7.98, 0.85], [14.07, 5.6, 10.46], [4.28, 5.92, 4.83], [1.25, 12.2, 1.33], [4.68, 9.59, 1.29], [9.1, 11.81, 4.35], [13.88, 8.13, 5.98], [13.24, 0.41, 8.02], [6.74, 6.74, 11.77], [11.65, 4.15, 12.78], [3.83, 14.59, 1.69], [5.86, 3.67, 1.92], [9.44, 10.69, 0.66], [6.86, 10.34, 9.28], [9.45, 4.63, 9.42], [13.5, 13.57, 4.25], [9.97, 12.93, 0.92], [7.11, 7.24, 7.88], [2.11, 13.79, 8.82], [3.48, 6.16, 13.81], [7.68, 3.1, 13.25], [9.94, 9.5, 11.15], [6.01, 3.42, 7.17], [6.32, 13.78, 10.67], [12.67, 2.49, 5.19], [10.64, 1.33, 0.42], [0.02, 9.29, 9.77], [9.22, 0.15, 11.7], [1.29, 0.03, 13.1], [6.48, 4.7, 14.47], [4.01, 2.59, 12.55], [9.46, 6.38, 2.75], [9.27, 1.01, 6.61], [12.05, 12.33, 10.89], [1.13, 7.25, 10.06], [0.76, 4.83, 5.18]], "Te": [[4.43, 1.68, 8.34], [4.25, 13.78, 13.85], [3.57, 2.56, 1.71], [7.73, 11.23, 6.73], [0.05, 3.07, 6.94], [8.33, 12.16, 10.63], [1.19, 14.03, 6.39], [6.42, 12.16, 14.11], [8.08, 10.04, 2.96], [8.3, 5.67, 6.32], [4.75, 3.15, 4.89], [6.78, 14.48, 2.8], [13.68, 7.66, 2.06], [3.19, 12.71, 4.99], [13.13, 10.6, 6.44], [5.49, 0.35, 5.19], [7.15, 6.58, 3.94], [2.02, 10.12, 4.89], [11.67, 6.89, 6.03], [11.74, 14.54, 12.13], [7.67, 8.63, 13.12], [9.1, 2.88, 3.72], [5.08, 5.84, 8.78], [11.29, 2.72, 9.12], [8.18, 14.4, 14.32], [6.1, 2.9, 11.18], [13.99, 11.44, 2.91], [2.57, 6.03, 6.71]]}}, "density": {"method": "The volume that VASP's r²SCAN+rVV10 gave after the learned potential's quench.", "known_error": "It was about 4% under the measured density in 32 chalcogenide glasses and films.", "g_per_cm3": 4.84}, "thermal_conductivity": {"method": "Calculated by the harmonic theory of Allen and Feldman, in r²SCAN+rVV10 without spin, by our plane-wave PAW DFT code. That relaxed the cell's atoms again at its volume, to 0.003 eV/Å, and found its force constants by perturbation theory, at 300 eV and Γ. They were interpolated to 4×4×4 wavevectors, with the long-ranged forces of the Born charges. A mode's diffusivity sums its couplings to the others by the heat flux, and we gave that sum's delta function a Gaussian's standard deviation of 0.32 meV, which is four spacings of the lower half of the modes. The modes have Bose–Einstein statistics, and the structure is frozen at every temperature. Anharmonicity, the long free paths of sound waves, any electrons' heat and a film's interfaces are left out.", "known_error": "It usually reads low, and it failed its check on changes. For about 35 chalcogenide glasses and films at room temperature, it gave a median of about 0.75 of the measured value, and 0.6 to 1.15 for eight in ten. Most bulk selenides read about 0.7, as did Ge₂Sb₂Te₅, the best-measured film, while one laboratory's films and two Te-rich glasses mostly read high. It followed the changes among bulk Ge–Ga–Se glasses, but among like tellurides it did worse than assuming none. Other temperatures are unchecked, and many such glasses soften or crystallise below 600 K.", "at_300_k_w_per_m_k": 0.136, "along_x_y_and_z_at_300_k_w_per_m_k": [0.138, 0.125, 0.145], "by_temperature_w_per_m_k": {"100 K": 0.127, "150 K": 0.132, "200 K": 0.134, "250 K": 0.135, "300 K": 0.136, "400 K": 0.137, "500 K": 0.137, "600 K": 0.137}}, "dielectric_response": {"method": "Perturbation theory in r²SCAN+rVV10 by our DFT code, on one shifted k-point, with the ions' part from the harmonic modes at Γ. One soft mode can dominate that part in a cell.", "known_error": "These weren't checked against measurements, and defect levels in a quenched cell's gap can inflate them. In 99 chalcogenide cells the electronic constant was a median 6% above that of a method in VASP, and the static one 9%. In this cell, the program warned that the k-points may be too few for this response.", "electronic_dielectric_constant": 12.8, "static_dielectric_constant": 23.8, "mean_born_charges_e": {"As": 1.9, "Se": -0.86, "Te": 1.17}}, "run_times": ["r²SCAN+rVV10 relaxation, perturbation theory with a field and Allen–Feldman sums in our DFT code (98 atoms): 1,213 s on 16 vCPUs (AMD EPYC)."]}